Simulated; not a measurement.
{"formula": "RbAmS4", "space_group": "P4/nbm", "property": "orbital make-up of the electronic states", "method": {"name": "r²SCAN+rVV10, with Löwdin's projections of the states", "program": "our DFT code", "known_error": "In our tests on 61 crystals, our DFT code and VASP agreed within 0.05 eV on a centre and 1 point on a share nine times in ten, but another choice of orbitals often changes a share by 10 to 60% of itself, and typically moves a centre by 0.1 eV, or by 0.3 for an early metal's d and 0.7 for a metal's p."}, "notes": ["Our DFT code projects the states on free atoms' orbitals, made orthogonal by Löwdin's method, and our own script averages over energy, so counts and shares are approximate.", "A shell's centre is the mean energy of the middle 80% of its filled states, over all its element's atoms, and its marks are the means around their 10% and 90% points. Its count includes its share of the bonds, so a formally empty shell has one too.", "Energies are from the Fermi level, and states are counted down to −12 eV, or −17 for Rb 4p, Am 6d and S 3p. A shell may have gaps between its marks, so its centre is a mean and needn't be a level. Weight in a distant band can pull a mark far out, and the centre too.", "In reality the 5f states of Am are much changed by spin–orbit coupling and by correlation, which are left out, so their figures are only a rough guide.", "Densities of states are of both spins, and are converged to about 5%, except beside narrow peaks and in dips. Those at the Fermi level are averaged over about 0.1 eV, so beside a steep edge they take in its tail.", "The empty d shell of Rb isn't projected on, though those of Ca, Sr and Ba are. So the other atoms' figures take in part of that weight, and can read up to about a fifth higher than they would beside one of those three.", "The rest of the states lies in shells that aren't named, such as most elements' outer s, or in no orbital, as between the atoms. Most metals' empty p shells aren't projected on, so their neighbours' counts and shares take in part of that weight.", "The d shell of Am is wide enough to take in part of the neighbours' states, so its weight in the filled states and at the Fermi level can be too high.", "These states are calculated without spin–orbit coupling, which would split Rb 4p.", "The remaining notes are on the crystal's structure and ground state.", "Nearly all the compounds of Am from which the hull is built are copies of like elements' compounds, so a missing competing phase is likelier than usual.", "A partly filled 5f shell has several states in r²SCAN, and a calculation can end in one that is up to 0.1 eV per atom above the lowest, with another gap and another ranking of the magnetic orders. In our tests against measurement, r²SCAN bound trivalent americium too weakly, by about 0.8 eV for each Am atom, and tetravalent by 0.4. So it can make americium divalent where it really isn't.", "The ground state's moments on americium are the spins alone, without the orbital moments that spin–orbit coupling brings. In trivalent americium, the usual kind, the orbital moment cancels the spin, so americium may really have no moment.", "r²SCAN puts the filled 5f levels of americium too high and the empty ones too low, which can close a gap, and then makes its magnetic order unreliable.", "The ground state's two gaps alone don't show whether spin–orbit coupling has inverted the bands.", "r²SCAN+rVV10 can give a metal moments that are too large, or that the real one lacks, and can choose the wrong order."], "caution": "The crystal's structure or ground state is in some doubt; see the notes after the results.", "structure": {"origin_choice": 2, "cell": {"a": 5.97, "c": 8.266}, "sites": [["Rb", "2a", 0.25, 0.25, 0], ["Am", "2b", 0.25, 0.25, 0.5], ["S", "8m", 0.1261, 0.8739, 0.2971]], "relaxed_in": "r²SCAN+rVV10", "starting_structure": "a guess, made by putting other elements into another crystal's structure, with its cell estimated from like compounds, by learned potentials and a fit to DFT's volumes"}, "values": {"filled_shells": {"Rb 4p": {"electrons_per_atom": 6.0, "centre_eV": -11.04, "lower_mark_eV": -11.5, "upper_mark_eV": -10.6}, "Am 6d": {"electrons_per_atom": 2.0, "centre_eV": null, "lower_mark_eV": null, "upper_mark_eV": -1.0}, "Am 5f": {"electrons_per_atom": 6.4, "centre_eV": -0.69, "lower_mark_eV": -1.5, "upper_mark_eV": -0.2}, "S 3p": {"electrons_per_atom": 4.4, "centre_eV": -3.19, "lower_mark_eV": -6.4, "upper_mark_eV": -0.9}}, "states_at_the_fermi_level_per_eV_per_atom": 0.46, "mean_states_per_eV_per_atom_in_ranges_from_the_fermi_level": {"−1.5 to 0 eV": 1.15, "−0.3 to 0 eV": 0.8, "0 to 0.3 eV": 0.37, "0 to 1.5 eV": 0.11}, "shares_at_the_fermi_level_percent": {"Am 5f": 77, "S 3p": 17, "Am 6d": 4, "the rest": 2}, "states_at_the_fermi_level_per_eV_per_atom_of_its_element": {"Am 6d": 0.1, "Am 5f": 2.12, "S 3p": 0.12}}, "ground_state": {"method": "r²SCAN+rVV10", "program": "our DFT code", "energy_above_hull_meV_per_atom": 2, "magnetic_order": "ferromagnetic", "kind_of_order_is_decided_in_this_method": false}, "notes_on_the_results": {"notes": ["Part of Am 6d lies far down, among the s bands, which pull its lower mark down to −14.0 eV, and can pull its centre too, which comes out at −5.04 eV, so neither is given as a value.", "Within 1.5 eV of the Fermi level the density of states, per eV and atom and averaged over about 0.1 eV, is highest (1.92) at −0.75 eV. It stays above half of that from −1.53 to −0.23 eV, which reaches beyond those 1.5 eV. Within 1.5 eV of the Fermi level it is lowest (0.000) at the upper end of that range.", "The remaining notes are on the crystal's structure and ground state.", "The magnetic order is undecided, since the lowest states are too close to rank with confidence."]}, "run_times": {"this_property": ["Our DFT code, r²SCAN+rVV10 single point with density of states (12 atoms, 180 k-points, 968-point k-mesh for the density of states, spin-polarised): 74 s on 16 vCPUs (Intel Xeon)."]}}